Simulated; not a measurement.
{"formula": "Rb3K3CaBr8", "space_group": "R-3m", "property": "band gap", "method": {"name": "HSE06, without phonons or spin–orbit coupling, but for the values that name the coupling", "program": "dft"}, "notes": ["The change that spin–orbit coupling makes to the gap is from HSE06 made self-consistent with it."], "values": {"band_gap_eV": 5.68, "gap_type": "direct", "valence_top_at": "Γ", "conduction_bottom_at": "Γ", "least_direct_gap_eV": 5.68, "band_gap_with_spin_orbit_eV": 5.5, "least_direct_gap_with_spin_orbit_eV": 5.5}, "structure": {"cell": {"a": 9.289, "c": 23.512}, "sites": [["Rb", "9d", 0.5, 0, 0.5], ["K", "9e", 0.5, 0, 0], ["Ca", "3a", 0, 0, 0], ["Br", "6c", 0, 0, 0.2545], ["Br", "18h", 0.149, 0.851, 0.0707]], "relaxed_in": "r²SCAN+rVV10", "starting_structure": "a calculated one from the Alexandria database"}, "ground_state": {"method": "r²SCAN+rVV10", "program": "dft", "energy_above_hull_meV_per_atom": 21, "band_gap_eV": 5.04, "magnetic_order": "none"}, "notes_on_the_results": {"on_the_method": {"known_error": "In our tests on ten ionic halides to which it gave 4 to 6 eV, HSE06 was 1.1 to 2.6 eV narrower than the measured band gap."}}, "run_times": {"this_property": ["HSE06 single point (15 atoms, 2×2×2 k-mesh): 9 s on 16 vCPUs (AMD EPYC).", "r²SCAN+SOC single point with band energies (15 atoms, 16 k-points, with a search for the band edges over many further k-points): 11 s on 16 vCPUs (AMD EPYC).", "HSE06 single point with band energies (15 atoms, 9 k-points, bands at 3 k-points): 14 s on 16 vCPUs (AMD EPYC).", "HSE06+SOC single point (15 atoms, 9 k-points): 35 s on 16 vCPUs (AMD EPYC).", "r²SCAN single point, 2 runs (15 atoms): 7 s (16 k-points) and 14 s (4×4×4 k-mesh) on 4 vCPUs (AMD EPYC).", "r²SCAN single point with band energies (15 atoms, 16 k-points, bands at 30 k-points): 9 s on 16 vCPUs (AMD EPYC).", "r²SCAN single point with band energies (15 atoms, 16 k-points, bands at 3 k-points): 9 s on 4 vCPUs (AMD EPYC).", "Together these used 23 vCPU-minutes."]}}